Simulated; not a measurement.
{"formula": "Rb2BaPu2O7", "space_group": "I4/mmm", "property": "effective masses", "method": {"name": "r²SCAN without spin–orbit coupling or phonons, as the bare bands' conductivity masses, averaged over each edge's carriers at 300 K", "program": "The DFT code and BoltzTraP2 26.3.1"}, "notes": ["A carrier's mass is the harmonic mean over directions.", "The distance to the next band is the least at one k-point, among the states within 0.1 eV of the edge.", "The masses are averaged over magnetic domains.", "A density-of-states mass is that of one band with both spins which would hold as many carriers.", "The moments are held in their order, which a real crystal may have lost at 300 K. Another order, even of nearly the same energy, can halve or double a heavy mass.", "Values are capped at 50 mₑ. A heavier mass is only rough, and the interpolation's noise can make it far too light.", "In reality an actinide's 5f bands are much changed by spin–orbit coupling and by correlation, which are left out, so the figures for any edge that is made of them are only a rough guide.", "The remaining notes are on the crystal's structure and ground state.", "A partly filled 5f shell has several states in r²SCAN, and a calculation can end in one that is up to 0.1 eV per atom above the lowest, with another gap and another ranking of the magnetic orders.", "r²SCAN puts the filled 5f levels of plutonium too high and the empty ones too low, so the real gap may be much wider than r²SCAN's, as it was by 1.5 to 2 eV in our tests of three dioxides.", "With spin–orbit coupling a gap in r²SCAN is usually too narrow, so it needn't be nearer the real one than the gap without.", "r²SCAN can choose the wrong magnetic order, or give one to a crystal that really has none."], "caution": "Some of these results are doubtful; see the notes after them.", "values": {"electron_mass_mₑ": "over 50", "electron_masses_by_direction_mₑ": {"in the ab plane": 44, "along c": "over 50"}, "electron_density_of_states_mass_mₑ": 17, "effective_density_of_conduction_states_at_300_K_per_cm3": 1.8e+21, "distance_to_the_next_conduction_band_of_its_spin_eV": 0.01, "distance_to_the_conduction_bottom_of_the_other_spin_eV": 0.0, "hole_mass_mₑ": 4.6, "hole_masses_by_direction_mₑ": {"in the ab plane": 3.0, "along c": "over 50"}, "hole_density_of_states_mass_mₑ": 6.3, "effective_density_of_valence_states_at_300_K_per_cm3": 3.9e+20, "distance_to_the_next_valence_band_of_its_spin_eV": 0.26, "distance_to_the_valence_top_of_the_other_spin_eV": 0.0}, "structure": {"cell": {"a": 4.351, "c": 22.576}, "sites": [["Rb", "4e", 0, 0, 0.1912], ["Ba", "2a", 0, 0, 0], ["Pu", "4e", 0, 0, 0.4043], ["O", "2b", 0, 0, 0.5], ["O", "4e", 0, 0, 0.3174], ["O", "8g", 0, 0.5, 0.0874]], "relaxed_in": "r²SCAN", "starting_structure": "a calculated one from the Alexandria database"}, "ground_state": {"method": "r²SCAN", "program": "dft", "energy_above_hull_meV_per_atom": 0, "magnetic_order": "ferrimagnetic"}, "notes_on_the_results": {"notes": ["Spin–orbit coupling, which is left out, takes much of r²SCAN's gap, so the real masses may be far from these, and even several times lighter.", "Electrons: 43.6 mₑ in the ab plane and 990 along c, with a harmonic mean of 64. Their density-of-states mass, that of one band with both spins which would hold as many carriers as all their valleys do, is 17.5 mₑ. At the edge's own wavevector, the next band of its spin lies 0.12 eV higher. Among the states within 0.1 eV of the edge, that vertical distance falls to about 0.01 eV. The other spin's edge lies at about the same level.", "Holes: 3.05 mₑ in the ab plane and 550 along c, with a harmonic mean of 4.56. Their density-of-states mass, that of one band with both spins which would hold as many carriers as all their valleys do, is 6.26 mₑ. At the edge's own wavevector, the next band of its spin lies 0.32 eV lower. Among the states within 0.1 eV of the edge, that vertical distance falls to about 0.26 eV. The other spin's edge lies at about the same level.", "The gap of these bands, 0.89 eV, is well under HSE06's, 2.50, so their edges may be other states than the real ones, or have other shapes.", "The magnetic cell is twice as large as the crystal's primitive cell. That folds the bands, so the next band can be the same one, brought from another wavevector.", "The remaining notes are on the crystal's structure and ground state.", "The ground state's moments on plutonium are the spins alone, without the orbital moments that spin–orbit coupling brings. The real moments on plutonium, and their order, may be quite different, or they may vanish.", "Its opposed Pu moments are equal, as in an antiferromagnet, and it counts as ferrimagnetic only because the cell that was calculated lacks the symmetry that relates their sites in the structure that is given.", "In its magnetic order, a distortion shifts atoms by up to 0.03 Å, which is averaged out in the structure that is given."], "on_the_method": {"known_error": "We have no test on magnets or on bands as narrow as its electrons' and holes', whose masses depend strongly on the functional, and whose real carriers often hop as small polarons."}}, "run_times": {"this_property": ["r²SCAN single point with band energies, 6 runs (24 atoms, 120 k-points, spin-polarised): from 2.1 min (bands at 1 k-point) to 5.3 min (bands at 320 k-points) on 16 vCPUs (Intel Xeon), summing to 22 min.", "BoltzTraP2, band interpolation and Boltzmann transport (24 atoms, 22 bands, 378 irreducible k-points): 8 s on 4 vCPUs (AMD EPYC).", "Together these used 6.0 vCPU-hours."]}}